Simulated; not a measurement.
{"formula": "La2Ni3ZnP4", "space_group": "P-4m2", "property": "electric field gradients and quadrupole couplings", "method": {"name": "r²SCAN", "program": "our DFT code", "known_error": "In our tests on 74 crystals, 83 quadrupole couplings of various elements lay typically 10% from the measured ones, and within 25% four times in five, though small ones can be far off."}, "notes": ["The gradients are for atoms at rest. Vzz is the tensor's principal value of largest size. A coupling is the size of eQVzz/h, for the isotope's tabulated quadrupole moment Q (Stone, IAEA, INDC(NDS)-0833, 2021). A site's number counts its element's sites in the structure's order."], "caution": "Some of these results are doubtful; see the notes after them.", "values": {"sites": {"La": {"Vzz_1e21_V_per_m2": -2.1, "asymmetry": 0.0, "Vzz_axis": "at right angles to c", "isotope": "139La", "quadrupole_coupling_size_MHz": 10.5, "highest_NQR_line_MHz": 2.25}, "Ni1": {"Vzz_1e21_V_per_m2": 0.02}, "Ni2": {"Vzz_1e21_V_per_m2": 0.64, "asymmetry": 0.96, "isotope": "61Ni", "quadrupole_coupling_size_MHz": 2.51, "highest_NQR_line_MHz": 1.44}, "Zn": {"Vzz_1e21_V_per_m2": -0.43, "asymmetry": 0.0, "isotope": "67Zn", "quadrupole_coupling_size_MHz": 1.26, "highest_NQR_line_MHz": 0.379}, "P1": {"Vzz_1e21_V_per_m2": -5.62, "asymmetry": 0.0}, "P2": {"Vzz_1e21_V_per_m2": -5.36, "asymmetry": 0.0}, "P3": {"Vzz_1e21_V_per_m2": -2.36, "asymmetry": 0.12}}}, "structure": {"cell": {"a": 4.133, "c": 9.374}, "sites": [["La", "2g", 0, 0.5, 0.2588], ["Ni", "1a", 0, 0, 0], ["Ni", "2g", 0, 0.5, 0.6054], ["Zn", "1b", 0.5, 0.5, 0], ["P", "1c", 0.5, 0.5, 0.5], ["P", "1d", 0, 0, 0.5], ["P", "2g", 0, 0.5, 0.8612]], "relaxed_in": "r²SCAN", "starting_structure": "a calculated one from the Alexandria database"}, "ground_state": {"method": "r²SCAN", "program": "our DFT code", "energy_above_hull_meV_per_atom": 45, "magnetic_order": "none"}, "notes_on_the_results": {"notes": ["Among the atoms of La, Vzz lies along 2 different directions.", "The gradient at Ni1 and Ni2 is less sure than the known error says. In our repeats of gradients over 0.3 × 10²¹ V/m² that passed our other checks, our DFT code's and VASP's sizes differed by over a quarter at 17 of 48 sites of Ni and 12 of 44 of Ir, against 4% of all others.", "At Ni1, Ni2, Zn, P1, P2 and P3, a coarser mesh of k-points may change the gradient by up to a quarter, or by 0.04 × 10²¹ V/m² where it is small.", "At Ni1 the asymmetry comes out as 0.00, and 61Ni's coupling and highest NQR line as 0.061 and 0.03 MHz. Only Vzz is given as a value, and it shows only that the gradient is near zero, since in a metal so small a one may be mostly the k-mesh's noise.", "Where the asymmetry is near 1, Vzz's sign and axis say little."]}, "run_times": {"this_property": ["Our DFT code, r²SCAN single point with electric field gradients (10 atoms, 2,352 k-points): 27 s on 16 vCPUs (AMD EPYC).", "Our DFT code, r²SCAN single point with electric field gradients (10 atoms, 1,152 k-points): 67 s on 4 vCPUs (AMD EPYC).", "Together these used 12 vCPU-minutes."]}}